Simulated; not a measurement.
{"formula": "ZnNiVO4", "space_group": "Imma", "property": "magnetic ordering temperature, exchange couplings and magnons", "method": {"name": "r²SCAN+U (U = 2.4 eV on Ni and 1 eV on V) fit to collinear orders' energies, with a classical Monte Carlo", "program": "The DFT code and UppASD 6.0.2", "known_error": "On oxides and fluorides with a U it was mostly too low, and came within a quarter of the measured ordering temperature for 7 of 9 in our first test but only 1 of 11 in a second, where it gave 0.1 to 2 times the measured one, and it was far too high for a ferromagnetic iodide."}, "notes": ["The couplings are from the energies of collinear orders, with the relaxed crystal held. 26 runs were made, in cells of up to 28 atoms. The k-meshes have 32 to 64 points.", "The Curie–Weiss temperature is much rougher than an ordering temperature, and can have the wrong sign where couplings compete.", "A coupling's neighbours are the number of such pairs that an atom of its first site has, on average.", "With a U the couplings and magnons may still be too strong. Classical spins order too low, which can hide that in the temperature.", "The remaining notes are on the crystal's structure and ground state.", "In our tests on oxides, the gap in r²SCAN with a U missed measured ones by 0.5 eV on average, and was about as often too wide as too narrow.", "r²SCAN+U can choose the wrong magnetic order, or give one to a crystal that really has none."], "structure": {"cell": {"a": 5.912, "b": 5.967, "c": 8.238}, "sites": [["Zn", "4e", 0, 0.25, 0.6306], ["Ni", "4c", 0.25, 0.25, 0.25], ["V", "4a", 0, 0, 0], ["O", "8h", 0, 0.0138, 0.2269], ["O", "8i", 0.2223, 0.25, 0.9986]], "relaxed_in": "r²SCAN+U (U = 2.4 eV on Ni and 1 eV on V)", "starting_structure": "a calculated one from the Alexandria database"}, "values": {"curie_temperature_K": 26, "mean_field_temperature_K": 52, "curie_weiss_temperature_K": 44, "model_keeps_the_order": true, "magnon_bandwidth_meV": 46, "spin_wave_stiffness_meV_Å2": 12, "exchange_stiffness_pJ_per_m": 0.2, "mean_spins_with_what_they_induce_μB": {"Ni": 2.0, "V": 1.0}, "chief_couplings": [{"pair": "Ni–V", "distance_Å": 2.94, "neighbours": 4, "J_meV": 3.42}, {"pair": "Ni–V", "distance_Å": 5.11, "neighbours": 4, "J_meV": 0.1}, {"pair": "Ni–V", "distance_Å": 5.14, "neighbours": 4, "J_meV": 0.27}, {"pair": "Ni–V", "distance_Å": 6.53, "neighbours": 4, "J_meV": 0.06}, {"pair": "Ni–Ni", "distance_Å": 2.96, "neighbours": 2, "J_meV": 2.49}, {"pair": "Ni–Ni", "distance_Å": 5.09, "neighbours": 4, "J_meV": 0.08}, {"pair": "Ni–Ni", "distance_Å": 5.88, "neighbours": 4, "J_meV": -1.15}, {"pair": "Ni–Ni", "distance_Å": 5.88, "neighbours": 4, "J_meV": -0.21}, {"pair": "Ni–Ni", "distance_Å": 5.91, "neighbours": 2, "J_meV": -0.08}, {"pair": "Ni–Ni", "distance_Å": 5.97, "neighbours": 2, "J_meV": 0.09}, {"pair": "V–V", "distance_Å": 2.98, "neighbours": 2, "J_meV": -1.43}, {"pair": "V–V", "distance_Å": 5.07, "neighbours": 4, "J_meV": 0.09}, {"pair": "V–V", "distance_Å": 5.88, "neighbours": 4, "J_meV": 0.11}, {"pair": "V–V", "distance_Å": 5.88, "neighbours": 4, "J_meV": -0.05}, {"pair": "V–V", "distance_Å": 5.91, "neighbours": 2, "J_meV": -0.41}, {"pair": "V–V", "distance_Å": 5.97, "neighbours": 2, "J_meV": -0.41}]}, "ground_state": {"method": "r²SCAN+U", "program": "dft", "energy_above_hull_meV_per_atom": 0, "magnetic_order": "ferromagnetic"}, "notes_on_the_results": {"notes": ["They are fitted to E = −Σ J e·e over pairs of unit vectors, so a positive J favours parallel spins. There are 16 couplings, out to 6.5 Å, which take in those of longer bonds. The fit misses the energies by 0.01 meV per spin, where those energies span 15 meV per spin.", "All of one atom's couplings add up to: Ni +15.3, V +11.5 meV.", "In the model this order is stable against every small turn, so no spiral, canting or other order lies lower.", "The magnons are from linear spin-wave theory without anisotropy. Their stiffness is the geometric mean of three principal values that run from 4.9 to 23 meV Å².", "With the same couplings, quantum spins that all had one S would have mean-field and Curie–Weiss temperatures (S + 1)/S times as large as these classical ones. But the model's moments differ in size, and if the real spins do too, no such factor holds."]}, "run_times": {"this_property": ["r²SCAN+U single point, 10 runs (spin-polarised): from 9 s (14 atoms, 4×4×4 k-mesh) to 48 s (28 atoms, 36 k-points) on 4 vCPUs, summing to 3.5 min.", "r²SCAN+U single point, 16 runs (28 atoms, spin-polarised): from 7 s to 39 s (both of those: 32 k-points) on 16 vCPUs, summing to 3.9 min.", "UppASD, classical Heisenberg Monte Carlo temperature scan with the model's ground state and spin waves (4 spins and 68 couplings per cell, supercells of some thousands of spins): 31 s on 16 vCPUs (AMD EPYC).", "Together these used 84 vCPU-minutes."]}}